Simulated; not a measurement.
{"formula": "MgZnNI", "space_group": "Pnma", "property": "lattice thermal conductivity", "of": {"temperature_K": 300}, "method": {"name": "the phonons' Boltzmann equation with three-phonon, four-phonon and isotope scattering, and wave-like tunnelling between branches, on forces from r²SCAN", "program": "The DFT code, phono3py 4.13 and FourPhonon 1.3, with our own scripts for the force constants", "known_error": "In our test of r²SCAN near 300 K on 44 crystals that are bonded in three dimensions, it lay typically 13% above single crystals' measured values and 50% above polycrystals', and one in ten was off by a factor of 2."}, "notes": ["The crystal is taken as perfectly ordered, and any mixing of its elements on one kind of site, as in a solid solution, would usually lower the conductivity, and greatly if their masses differ widely.", "The conductivity is a mean over directions, for the perfect lattice as it is at 0 K, whether or not that survives to this temperature.", "The force constants were fitted to the forces in 86 randomly displaced supercells, with Born charges found by perturbation theory with r²SCAN.", "The strongest bonds set the cubic forces' share, which says little of a loosely held atom.", "The carriers' medians are weighted by the heat that each mode carries, and that of the free path needn't be the product of the other two. These medians follow whichever modes still carry the heat, so more scattering can raise them.", "Branches are counted from the lowest at each wavevector.", "The phonons' mesh has 441 wavevectors, and a listed mode's share of the heat is that of all its equivalent wavevectors together. The modes nearest Γ also stand for the longer waves that the mesh misses, so their shares, and those of the lowest frequencies, depend on the mesh.", "Tunnelling between branches is in the conductivity, and is left out of the shares of the heat and of the medians.", "Wavevectors q are in the reciprocal axes of the conventional cell.", "The values leave out spin–orbit coupling.", "The remaining notes are on the crystal's structure and ground state.", "The gap in r²SCAN is typically 20 to 30% too narrow, by our tests."], "structure": {"cell": {"a": 6.659, "b": 6.071, "c": 8.229}, "sites": [["Mg", "4c", 0.1492, 0.25, 0.3145], ["Zn", "4a", 0, 0, 0], ["N", "4c", 0.448, 0.25, 0.3738], ["I", "4c", 0.424, 0.25, 0.8762]], "relaxed_in": "r²SCAN", "starting_structure": "a calculated one, made by putting other elements into a structure from the Materials Project or the Crystallography Open Database and relaxing it with the learned potential PET-OMat"}, "values": {"conductivity_W_per_m_K": 2.6, "conductivity_by_axis_W_per_m_K": {"a": 2.9, "b": 2.9, "c": 2.0}, "isotopically_pure_conductivity_W_per_m_K": 2.7, "conductivity_in_100_nm_grains_W_per_m_K": 2.1, "conductivity_by_axis_within_one_100_nm_grain_W_per_m_K": {"a": 2.3, "b": 2.4, "c": 1.6}, "frequency_below_which_heat_is_carried_in_100_nm_grains_cm-1": {"50%": 68, "90%": 348}, "percent_of_heat_by_the_lowest_three_branches_in_100_nm_grains": 42, "lattice_thermal_diffusivity_mm2_per_s": 1.6, "isochoric_heat_capacity_MJ_per_m3_K": 1.68, "heat_carriers": {"median_free_path_nm": 12, "median_speed_km_per_s": 2.0, "median_lifetime_ps": 8.2, "percent_of_heat_capacity_that_carries_half_the_heat": 2.4}, "frequency_below_which_heat_is_carried_cm-1": {"50%": 47, "90%": 316}, "percent_of_heat_by_frequency_cm-1": {"0 to 50": 52, "50 to 100": 21, "100 to 150": 4, "150 to 200": 4, "200 to 250": 4, "250 to 300": 4, "300 to 350": 4, "350 to 400": 4, "over 400": 4}, "percent_of_heat_by_branch": {"1": 23, "2": 17, "3": 14, "4": 1, "5": 3, "6": 2, "7 to 48": 41}, "modes_that_carry_the_most_heat": [{"branch": 3, "at": "q = (1/7, 0, 1/7)", "equivalent_wavevectors": 4, "frequency_cm-1": 40, "speed_km_per_s": 3.9, "lifetime_ps": 21, "percent_of_heat": 2.4}, {"branch": 1, "at": "q = (1/7, 1/9, 1/7)", "equivalent_wavevectors": 8, "frequency_cm-1": 22, "speed_km_per_s": 2.3, "lifetime_ps": 31, "percent_of_heat": 2.3}, {"branch": 1, "at": "q = (1/7, 0, 1/7)", "equivalent_wavevectors": 4, "frequency_cm-1": 17, "speed_km_per_s": 1.9, "lifetime_ps": 66, "percent_of_heat": 2.0}, {"branch": 3, "at": "q = (1/7, 0, 0)", "equivalent_wavevectors": 2, "frequency_cm-1": 30, "speed_km_per_s": 3.8, "lifetime_ps": 26, "percent_of_heat": 2.0}, {"branch": 3, "at": "q = (0, 0, 1/7)", "equivalent_wavevectors": 2, "frequency_cm-1": 22, "speed_km_per_s": 3.7, "lifetime_ps": 34, "percent_of_heat": 1.9}, {"branch": 2, "at": "q = (0, 0, 1/7)", "equivalent_wavevectors": 2, "frequency_cm-1": 16, "speed_km_per_s": 2.6, "lifetime_ps": 68, "percent_of_heat": 1.8}, {"branch": 3, "at": "q = (1/7, 1/9, 1/7)", "equivalent_wavevectors": 8, "frequency_cm-1": 46, "speed_km_per_s": 3.5, "lifetime_ps": 9.7, "percent_of_heat": 1.6}, {"branch": 3, "at": "q = (1/7, 1/9, 0)", "equivalent_wavevectors": 4, "frequency_cm-1": 39, "speed_km_per_s": 3.9, "lifetime_ps": 14, "percent_of_heat": 1.6}], "heat_capacity_weighted_anharmonic_linewidth_percent_of_frequency": 2.7, "cubic_forces_at_classical_thermal_displacements_percent_of_harmonic": 17, "four_phonon_percent_of_heat_carrying_phonons_scattering": 13, "tunnelling_percent_of_conductivity": 9}, "ground_state": {"method": "r²SCAN", "program": "dft", "energy_above_hull_meV_per_atom": 2, "magnetic_order": "none"}, "notes_on_the_results": {"notes": ["The conductivity would be 15% higher without four-phonon scattering, and 1% lower in the relaxation-time approximation.", "Our own correction for the longest sound waves, which phono3py's mesh samples poorly, gives 10% of the conductivity.", "The grains' walls are taken to scatter every phonon. The conductivity in grains includes 0.24 W/(m K) of tunnelling, which was calculated again with the walls' scattering added to the modes' widths. The values by axis within one grain include tunnelling.", "Tunnelling isn't calculated again for the mean values without four-phonon scattering and with one isotope of each element, but is held at 0.24 W/(m K).", "By the fitted force constants, the lowest optical mode at Γ is 53 cm⁻¹, moving the atoms mostly along b, with 56% of its kinetic energy on I and 40% on Zn; and the lowest mode of the waves that double the cell, at q = (1/2, 0, 0), is 39 cm⁻¹, with 78% of its kinetic energy on I and 13% on Zn. Under 40 cm⁻¹ the fit can be off by tens of cm⁻¹, and can hide a weak instability. A mode can be low because its atoms are heavy, so these shares needn't show which atom is held most loosely.", "A separate calculation of its harmonic spectrum, by frozen waves, found no imaginary mode at its own wavevectors."]}, "run_times": {"this_property": ["Drawing of randomly displaced supercells: 2 s on 4 vCPUs (AMD EPYC).", "r²SCAN single point, 70 runs: from 7 s (48 atoms, 2×2×2 k-mesh) to 47 s (80 atoms, 2×2×2 k-mesh) on 16 vCPUs, summing to 22 min.", "r²SCAN single point, 20 runs: from 20 s to 39 s (both of those: 48 atoms, 4 k-points) on 4 vCPUs (Intel Xeon), summing to 9.6 min.", "r²SCAN DFPT permittivity and Born charges with their ground state (16 atoms, 36 k-points, further k-points of its own for the field's response): 32 s on 16 vCPUs (Intel Xeon).", "phono3py and FourPhonon, phonon Boltzmann transport with three-phonon scattering and randomly sampled four-phonon processes, after a fit of force constants to given forces (16 atoms, 441 three-phonon q-points): 3.0 min on 16 vCPUs (AMD EPYC).", "Together these used 7.6 vCPU-hours."]}}